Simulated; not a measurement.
{"formula": "RuOF2", "space_group": "P2_1/c", "property": "electric field gradients and quadrupole couplings", "method": {"name": "r²SCAN", "program": "dft", "known_error": "In our tests on 74 crystals, none a known magnet or with a U, 83 quadrupole couplings lay typically 10% from the measured ones, but small ones can be far off, and in four salts with nearly degenerate d orbitals Fe's Mössbauer splittings were mostly 1.6 to 3 times too large."}, "notes": ["The gradients are for atoms at rest. Vzz is the tensor's principal value of largest size. A coupling is the size of eQVzz/h, for the isotope's tabulated quadrupole moment Q (Stone, IAEA, INDC(NDS)-0833, 2021). A site's number counts its element's sites in the structure's order.", "The gradients are those of the magnetic state, whose order, uneven filling of the orbitals or slight distortion can give a site a gradient or an asymmetry that the structure's symmetry forbids. Where it makes a site's atoms differ, the largest is given. An NQR line leaves out the hyperfine field of that order, which would split it.", "The remaining notes are on the crystal's structure and ground state.", "r²SCAN can choose the wrong magnetic order, or give one to a crystal that really has none."], "caution": "Some of these results are doubtful; see the notes after them.", "structure": {"cell": {"a": 5.285, "b": 4.674, "c": 9.688, "beta": 120.58}, "sites": [["Ru", "4e", 0.1532, 0.0146, 0.394], ["O", "4e", 0.1467, 0.2164, 0.7599], ["F", "4e", 0.1514, 0.7183, 0.0752], ["F", "4e", 0.4875, 0.7115, 0.9123]], "relaxed_in": "r²SCAN", "starting_structure": "a calculated one from the Alexandria database"}, "values": {"sites": {"Ru": {"Vzz_1e21_V_per_m2": 10.3, "asymmetry": 0.68, "isotope": "101Ru", "quadrupole_coupling_size_MHz": 115, "highest_NQR_line_MHz": 31.9}, "O": {"Vzz_1e21_V_per_m2": 6.47, "asymmetry": 0.54, "Vzz_axis": "at 20° to its shortest bond (to Ru)", "isotope": "17O", "quadrupole_coupling_size_MHz": 4.0, "highest_NQR_line_MHz": 1.14}, "F1": {"Vzz_1e21_V_per_m2": -12.6, "asymmetry": 0.82}, "F2": {"Vzz_1e21_V_per_m2": 11.2, "asymmetry": 0.81}}}, "ground_state": {"method": "r²SCAN", "program": "dft", "energy_above_hull_meV_per_atom": 55, "magnetic_order": "antiferromagnetic"}, "notes_on_the_results": {"notes": ["By Löwdin's projections, O's p orbital along the axis of Vzz holds 1.45 electrons, and the two across it 1.60 each on average. These counts move charge from anions to cations, so they compare only between sites with like neighbours, and to about 0.03 electron. In our tests an imbalance of under 0.2 electron followed the gradient poorly.", "Where the asymmetry is near 1, Vzz's sign and axis say little.", "The remaining notes are on the crystal's structure and ground state.", "The crystal's relaxation began in space group Pnna with 16 atoms in the primitive cell, and didn't keep that symmetry.", "Another structure of this formula, one from OQMD in space group Immm, lies 34 meV per atom below the crystal.", "Against the structure on which the magnetic orders were first compared, the lowest one's relaxation strains the crystal by up to 2.6% and shifts atoms by up to 0.19 Å.", "Without a U, the gap in r²SCAN of a compound with moments on an open d shell can be several times too narrow.", "The ground state leaves out spin–orbit coupling, which is strong on Ru, and can change or remove the moments, and with them the order and any gap."]}, "run_times": {"this_property": ["r²SCAN single point with electric field gradients (32 atoms, 96 k-points, spin-polarised): 66 s on 16 vCPUs (AMD EPYC).", "r²SCAN single point (32 atoms, 96 k-points, spin-polarised): 74 s on 16 vCPUs (AMD EPYC).", "Together these used 37 vCPU-minutes."]}}